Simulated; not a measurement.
{"formula": "Fe2Ni9Al", "space_group": "P4/mmm", "property": "Bader charges", "method": {"name": "r²SCAN, with Bader's analysis of the density", "program": "our DFT code", "known_error": "In our tests on over 100 crystals, our DFT code's and VASP's mean charges of an element differed by 0.01 e in the median, and by about 0.3 e at most, in perchlorates, where our DFT code's match a calculation with all the electrons."}, "notes": ["Sites are numbered by element in the order of the structure's list, and are given only where an element's atoms differ by 0.05 e or more.", "A Bader charge is not an oxidation state: in a salt it's usually smaller, and in an alloy it also counts how the atoms share the space.", "Our own script averages the atoms' charges, and gives any maximum of the density on a bond between two like atoms of a non-metal or metalloid to those atoms.", "Electrons between the atoms, as in an electride, count as an atom's unless the density has a maximum there.", "The remaining notes are on the crystal's structure and ground state.", "r²SCAN can give a metal moments that are too large, or that the real one lacks, and can choose the wrong order."], "values": {"mean_charges_e": {"Fe": 0.53, "Ni": -0.34, "Al": 2.03}, "charges_of_unlike_sites_e": {"Ni1": -0.71, "Ni2": -0.17, "Ni3": -0.17, "Ni4": -0.42}, "mean_basin_volumes_Å3": {"Fe": 10.1, "Ni": 11.7, "Al": 5.1}}, "structure": {"cell": {"a": 3.52, "c": 10.552}, "sites": [["Fe", "2g", 0, 0, 0.3332], ["Ni", "1c", 0.5, 0.5, 0], ["Ni", "2e", 0, 0.5, 0.5], ["Ni", "2h", 0.5, 0.5, 0.3341], ["Ni", "4i", 0, 0.5, 0.1693], ["Al", "1a", 0, 0, 0]], "relaxed_in": "r²SCAN", "starting_structure": "a calculated one from the Alexandria database"}, "ground_state": {"method": "r²SCAN", "program": "our DFT code", "energy_above_hull_meV_per_atom": 0, "magnetic_order": "ferromagnetic"}, "run_times": {"this_property": ["Our DFT code, r²SCAN single point with Bader charges (12 atoms, 726 k-points, spin-polarised): 39 s on 16 vCPUs (AMD EPYC)."]}}